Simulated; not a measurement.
{"material": "amorphous SiO₂/largely crystalline HfO₂ with an oxide layer of 50% B and 50% Ba, at 10.9×10¹⁴ cations/cm²", "family": "thinner and thicker dipole layers between amorphous silica and largely crystalline hafnia", "design": {"dopant": "B", "codopant": "Ba", "share": 50, "cations": 12}, "added_cations_1e14_per_cm2": {"B": 5.44, "Ba": 5.44}, "method": "Learned potentials made this structure. NEP89 quenched the two films, and PET-MAD relaxed them, and then, with every mass set to 25 u, melted the middle of the stack at 5000 K, held it at 3200 K for 4.5 ps, cooled it to 1400 K in 9 ps and then to 100 K, and relaxed it. r²SCAN at 500 eV (PAW, Γ point, dipole correction) then relaxed it for up to 12 steps, towards 0.12 eV/Å. Atoms tagged 0 stayed where the potentials put them, and those tagged 2 moved as one body. The undoped stacks' and crystalline oxides' values were calculated beforehand in the DFT code, with the same PAW files. A threshold shift is the vacuum step of a blank, which is the same stack with a layer of HfO₂, less this stack's. The blank's layer has as many cations as this one. What HSE06 adds to the blank is taken from a blank with eight. No cell was tested for whether bonds still join the silica to the hafnia.", "check_against_measurements": "At this dose the method failed its check. With La, Al and Y, mean shifts from the blank were 0.37 V off, where predicting no shift gives 0.29, though the three came out in the measured order. From the stack with no layer, which wasn't the check's zero, they were 0.20 V off. The measured values were interpolated or scaled from other doses, and the other elements and quantities are unchecked at this one. No measured shift was compared for B. No measured shift was compared for Ba.", "limits": "There is no silicon channel, gate metal or fixed charge, and the layer was put at the interface by hand. The potentials have no explicit long-range electrostatics. PET-MAD's energies favour large dipoles more than r²SCAN's do, so it probably exaggerates differences between layers. The slab's free faces can set its gap. The melt's height is fixed by an assumed volume for each oxide, which the added thickness mostly repeats.", "note": "This is one small glass. Its step scatters from glass to glass by 0.6 to 1.2 V, depending on the layer, so only the mean of many is a prediction. A state's shares are as the DFT code divides it among the atoms, and another division would give other shares.", "zero_of_the_shifts": "The blank only adds HfO₂ to HfO₂, which should shift nothing, yet its vacuum step lies 0.41 ± 0.05 V from that of the stack with no layer, for an unknown cause. So the zero of these shifts is unsure by about that much, and those from the blank were mostly more negative than the measured ones.", "threshold_shift_of_all_cells_V": {"mean": -1.171, "standard_error": 0.091, "cells": 126, "mean_from_the_stack_with_no_layer": -0.758}, "r2SCAN": {"vacuum_step_hafnia_less_silica_eV": 1.071, "slab_gap_eV": 3.245, "highest_filled_state_shares": {"Si": 0.0, "O": 0.95, "Hf": 0.05, "Ba": 0.0, "B": 0.0}, "lowest_empty_state_shares": {"Si": 0.31, "O": 0.68, "Hf": 0.0, "Ba": 0.01, "B": 0.0}, "threshold_shift_V": -2.824, "largest_force_left_eV_per_angstrom": 0.038, "dopants": {"B": {"effective_coordination_number": 3.09, "oxygen_bond_angstrom": 1.387, "share_of_its_oxygens_on_Si": 0.33, "share_of_its_oxygens_on_Hf": 0.33}, "Ba": {"effective_coordination_number": 5.31, "oxygen_bond_angstrom": 2.703, "share_of_its_oxygens_on_Si": 0.38, "share_of_its_oxygens_on_Hf": 0.54}}, "Si_O_Si_bridges": 43, "oxygens_on_one_Si": 10, "O_O_bonds": 0}, "structure_from_the_learned_potentials": {"cell_angstrom": [10.5, 10.5, 31.0], "elements": "Si O O O O O O O O O Si O Si O O Si Si Si O O O O Si O O O O O Si O O Si O O O Si Si O O O O O O O O Si O Si O O Si Si Si O Si Si Si Si O O Si O O Si O O O Si O O Si O O O Hf Hf Hf O O Hf Hf O O O O Hf O O O Hf O O Hf O O O Hf O O Hf Hf Hf O Hf O O O O Hf O Hf O O O Hf Hf O O O O Hf O Hf O Hf O O O O Hf O O O O O O O Hf O O O O Hf Hf Ba O O O B O B Ba O Ba B O O O B O Ba O Ba O O O O Ba O B B", "tags": "101111111000101100001001001001001111110001001000101111111000110011000111211211111111222211121212121221211221222221112122212122121222112111211222111111111111111111111111111", "positions_angstrom": [[6.723, 4.52, 12.019], [1.604, 3.578, 8.893], [9.051, 1.564, 9.954], [10.115, 3.679, 10.848], [7.944, 5.652, 12.258], [8.027, 9.729, 10.139], [4.009, 1.957, 13.1], [5.701, 4.908, 10.794], [5.46, 9.707, 10.934], [5.848, 6.997, 9.256], [1.526, 3.075, 7.36], [8.261, 9.441, 5.629], [8.934, 2.595, 11.186], [1.726, 1.472, 7.295], [9.813, 7.554, 12.097], [10.49, 9.036, 12.3], [8.939, 3.014, 6.275], [4.393, 4.19, 7.302], [9.164, 0.213, 7.752], [5.529, 4.785, 6.244], [3.922, 1.29, 10.383], [5.599, 0.946, 6.458], [9.341, 0.075, 6.134], [7.2, 0.347, 12.491], [7.541, 5.536, 7.813], [2.897, 3.779, 6.697], [0.097, 6.154, 15.48], [0.413, 10.182, 5.873], [8.28, 0.438, 9.073], [1.177, 8.874, 13.409], [4.138, 5.215, 8.535], [7.196, 8.347, 6.261], [1.695, 5.057, 11.1], [7.254, 8.171, 12.019], [2.961, 9.344, 10.294], [8.498, 0.735, 13.455], [1.51, 8.989, 9.708], [2.706, 0.236, 12.536], [1.435, 9.415, 8.113], [3.192, 10.084, 6.224], [8.231, 4.339, 5.572], [9.26, 2.031, 12.689], [5.116, 2.912, 7.998], [6.744, 0.899, 8.787], [8.417, 6.817, 9.981], [7.1, 5.345, 6.254], [7.702, 2.66, 7.299], [7.386, 6.855, 8.757], [1.386, 7.38, 9.97], [7.171, 6.848, 5.574], [1.179, 3.69, 10.438], [4.87, 5.865, 9.826], [3.12, 1.622, 11.737], [7.499, 3.278, 11.285], [4.267, 10.233, 10.015], [8.357, 7.053, 11.585], [6.993, 9.656, 11.413], [1.708, 10.411, 6.856], [7.702, 8.119, 7.791], [9.097, 1.572, 5.483], [9.526, 5.61, 16.563], [3.173, 8.13, 14.479], [4.488, 10.1, 8.453], [6.295, 1.896, 7.596], [0.446, 9.595, 10.809], [4.065, 10.462, 14.542], [5.653, 8.899, 6.279], [4.717, 10.113, 6.844], [10.487, 3.394, 6.786], [1.876, 2.577, 11.402], [2.247, 6.562, 11.079], [3.785, 6.638, 10.698], [4.652, 5.976, 25.516], [9.074, 4.175, 19.818], [5.14, 6.062, 20.099], [6.09, 9.479, 23.99], [10.318, 2.509, 20.13], [1.094, 2.491, 21.833], [1.108, 5.959, 21.838], [7.792, 0.728, 21.37], [2.501, 7.721, 21.353], [6.437, 0.805, 19.82], [6.349, 2.438, 21.86], [6.336, 6.03, 21.829], [2.21, 5.978, 25.465], [0.84, 2.478, 23.984], [9.902, 9.477, 25.516], [4.976, 0.728, 23.698], [3.918, 7.767, 19.744], [5.121, 2.411, 20.198], [8.883, 9.514, 21.572], [10.224, 7.728, 23.702], [5.105, 9.481, 20.101], [4.977, 7.726, 23.703], [3.65, 9.471, 21.577], [10.226, 4.228, 23.7], [10.379, 9.518, 19.996], [2.21, 2.478, 25.458], [6.452, 7.696, 19.824], [8.756, 4.226, 25.093], [6.093, 2.477, 23.994], [7.739, 4.22, 21.395], [9.902, 5.977, 25.516], [7.785, 7.748, 21.399], [3.641, 5.927, 21.471], [4.976, 4.226, 23.702], [2.252, 0.725, 23.503], [1.187, 3.087, 16.012], [0.841, 5.978, 23.99], [2.21, 9.481, 25.463], [3.504, 4.225, 25.09], [7.461, 2.48, 25.472], [7.504, 4.223, 23.509], [9.117, 0.777, 19.735], [2.438, 4.227, 21.37], [10.277, 5.935, 20.103], [7.504, 0.733, 23.509], [1.14, 9.468, 21.787], [7.503, 7.727, 23.508], [4.651, 9.476, 25.514], [3.504, 0.726, 25.088], [8.881, 2.464, 21.635], [6.09, 5.976, 23.992], [1.103, 4.234, 19.889], [3.505, 7.726, 25.092], [7.46, 9.481, 25.463], [6.341, 9.48, 21.778], [2.254, 4.229, 23.504], [1.172, 7.64, 19.858], [8.755, 7.727, 25.092], [9.904, 2.476, 25.513], [10.224, 0.727, 23.698], [9.137, 7.753, 19.849], [8.019, 6.149, 16.359], [4.651, 2.475, 25.517], [3.796, 4.111, 19.59], [10.474, 9.376, 18.014], [2.51, 0.703, 21.396], [7.461, 5.978, 25.465], [6.293, 4.218, 19.986], [8.865, 5.965, 21.606], [2.253, 7.727, 23.508], [0.841, 9.478, 23.988], [8.756, 0.727, 25.093], [7.793, 1.939, 17.369], [6.02, 4.355, 13.407], [10.441, 2.42, 17.954], [8.228, 0.978, 14.986], [0.115, 3.156, 16.814], [1.195, 0.787, 19.875], [4.525, 4.161, 18.361], [8.061, 8.394, 17.59], [3.898, 0.715, 19.765], [0.431, 4.312, 13.857], [4.804, 9.19, 16.895], [9.494, 10.003, 13.066], [4.962, 2.929, 17.954], [9.476, 3.936, 16.404], [3.906, 9.174, 15.146], [5.511, 9.473, 17.972], [1.643, 7.568, 17.272], [5.228, 8.64, 15.681], [2.388, 1.274, 17.564], [2.226, 6.924, 12.667], [10.132, 6.028, 18.017], [3.447, 9.468, 16.608], [3.627, 2.499, 21.58], [5.735, 5.82, 15.33], [4.824, 5.422, 17.942], [3.622, 0.656, 13.502], [2.213, 8.022, 13.507]]}, "structure_after_r2SCAN": {"cell_angstrom": [10.5, 10.5, 31.0], "elements": "Si O O O O O O O O O Si O Si O O Si Si Si O O O O Si O O O O O Si O O Si O O O Si Si O O O O O O O O Si O Si O O Si Si Si O Si Si Si Si O O Si O O Si O O O Si O O Si O O O Hf Hf Hf O O Hf Hf O O O O Hf O O O Hf O O Hf O O O Hf O O Hf Hf Hf O Hf O O O O Hf O Hf O O O Hf Hf O O O O Hf O Hf O Hf O O O O Hf O O O O O O O Hf O O O O Hf Hf Ba O O O B O B Ba O Ba B O O O B O Ba O Ba O O O O Ba O B B", "tags": "101111111000101100001001001001001111110001001000101111111000110011000111211211111111222211121212121221211221222221112122212122121222112111211222111111111111111111111111111", "positions_angstrom": [[6.728, 4.458, 11.975], [1.604, 3.578, 8.893], [9.084, 1.55, 9.926], [10.083, 3.689, 10.815], [7.949, 5.596, 12.204], [8.02, 9.715, 10.117], [3.899, 2.066, 13.053], [5.733, 4.862, 10.728], [5.452, 9.661, 10.916], [5.848, 6.997, 9.256], [1.526, 3.075, 7.36], [8.261, 9.441, 5.629], [8.937, 2.566, 11.167], [1.726, 1.472, 7.295], [9.82, 7.502, 12.071], [10.483, 8.991, 12.275], [8.939, 3.014, 6.275], [4.393, 4.19, 7.302], [9.164, 0.213, 7.752], [5.529, 4.785, 6.244], [3.953, 1.293, 10.361], [5.599, 0.946, 6.458], [9.341, 0.075, 6.134], [7.182, 0.321, 12.454], [7.541, 5.536, 7.813], [2.897, 3.779, 6.697], [0.187, 6.37, 15.149], [0.413, 10.182, 5.873], [8.28, 0.438, 9.073], [1.188, 8.901, 13.358], [4.138, 5.215, 8.535], [7.196, 8.347, 6.261], [1.709, 5.034, 11.053], [7.253, 8.129, 11.989], [2.957, 9.338, 10.282], [8.486, 0.689, 13.417], [1.514, 8.962, 9.693], [2.711, 0.257, 12.465], [1.435, 9.415, 8.113], [3.192, 10.084, 6.224], [8.231, 4.339, 5.572], [9.249, 1.978, 12.651], [5.116, 2.912, 7.998], [6.744, 0.899, 8.787], [8.432, 6.806, 9.96], [7.1, 5.345, 6.254], [7.702, 2.66, 7.299], [7.386, 6.855, 8.757], [1.434, 7.344, 9.892], [7.171, 6.848, 5.574], [1.144, 3.683, 10.416], [4.886, 5.852, 9.823], [3.095, 1.645, 11.677], [7.494, 3.224, 11.223], [4.267, 10.224, 10.018], [8.36, 7.012, 11.571], [6.987, 9.621, 11.393], [1.708, 10.411, 6.856], [7.702, 8.119, 7.791], [9.097, 1.572, 5.483], [9.542, 5.861, 16.18], [3.292, 8.183, 14.247], [4.488, 10.1, 8.453], [6.295, 1.896, 7.596], [0.429, 9.537, 10.774], [3.967, 10.596, 14.523], [5.653, 8.899, 6.279], [4.717, 10.113, 6.844], [10.487, 3.394, 6.786], [1.812, 2.52, 11.308], [2.258, 6.54, 11.038], [3.812, 6.604, 10.721], [4.549, 6.178, 25.078], [8.942, 4.372, 19.39], [5.043, 6.266, 19.69], [5.988, 9.681, 23.552], [10.214, 2.707, 19.719], [0.996, 2.71, 21.401], [1.002, 6.134, 21.416], [7.695, 0.922, 20.941], [2.428, 7.923, 20.955], [6.327, 1.049, 19.402], [6.238, 2.67, 21.409], [6.229, 6.2, 21.398], [2.108, 6.18, 25.027], [0.738, 2.68, 23.546], [9.8, 9.68, 25.078], [4.873, 0.931, 23.26], [3.791, 7.977, 19.28], [4.986, 2.614, 19.755], [8.805, 9.713, 21.17], [10.122, 7.93, 23.264], [5.034, 9.682, 19.679], [4.874, 7.929, 23.265], [3.571, 9.67, 21.151], [10.124, 4.431, 23.262], [10.316, 9.692, 19.616], [2.108, 2.68, 25.02], [6.31, 7.879, 19.442], [8.654, 4.428, 24.655], [5.991, 2.68, 23.556], [7.606, 4.42, 20.959], [9.8, 6.179, 25.078], [7.688, 7.967, 20.95], [3.54, 6.133, 21.045], [4.874, 4.429, 23.264], [2.149, 0.928, 23.064], [1.076, 3.14, 15.64], [0.739, 6.181, 23.552], [2.108, 9.684, 25.025], [3.402, 4.427, 24.652], [7.359, 2.682, 25.034], [7.402, 4.425, 23.071], [9.004, 0.926, 19.278], [2.319, 4.43, 20.942], [10.153, 6.134, 19.713], [7.401, 0.935, 23.071], [1.054, 9.671, 21.345], [7.4, 7.93, 23.07], [4.549, 9.679, 25.076], [3.402, 0.928, 24.65], [8.778, 2.652, 21.192], [5.988, 6.178, 23.554], [0.978, 4.44, 19.457], [3.403, 7.928, 24.653], [7.358, 9.683, 25.025], [6.257, 9.703, 21.333], [2.152, 4.431, 23.066], [1.056, 7.805, 19.51], [8.653, 7.929, 24.654], [9.802, 2.678, 25.075], [10.122, 0.929, 23.26], [9.022, 8.004, 19.36], [8.082, 6.48, 15.907], [4.549, 2.677, 25.078], [3.666, 4.332, 19.152], [10.717, 9.595, 17.618], [2.429, 0.908, 20.969], [7.359, 6.181, 25.027], [6.185, 4.434, 19.516], [8.743, 6.188, 21.168], [2.151, 7.929, 23.07], [0.738, 9.68, 23.55], [8.654, 0.929, 24.654], [7.563, 2.262, 17.169], [6.019, 4.28, 13.348], [10.259, 2.599, 17.558], [8.232, 0.856, 14.954], [0.0, 3.309, 16.429], [1.073, 1.006, 19.492], [4.391, 4.369, 17.93], [8.335, 8.874, 16.896], [3.787, 0.893, 19.306], [0.418, 4.484, 13.634], [4.978, 9.284, 16.606], [9.456, 9.942, 13.008], [4.899, 3.165, 17.539], [9.437, 4.189, 15.99], [3.966, 9.228, 14.985], [5.717, 9.686, 17.604], [1.872, 7.439, 17.144], [5.369, 8.814, 15.34], [2.015, 1.075, 17.117], [2.156, 6.928, 12.6], [10.108, 6.23, 17.64], [3.575, 9.346, 16.442], [3.52, 2.701, 21.141], [5.762, 6.037, 15.108], [4.639, 5.642, 17.478], [3.557, 0.752, 13.464], [2.231, 8.049, 13.413]]}, "run_times": ["melt and quench of 2 cells with the learned potential PET-MAD, 64 runs (171 atoms): 2,115 to 7,243 s each on 4 vCPUs (AMD EPYC, Intel Xeon).", "r²SCAN relaxation, 126 runs (171 atoms): 145 to 894 s each on 16 vCPUs (AMD EPYC, Intel Xeon).", "HSE06 single point, 4 runs (171 atoms): 556 to 896 s each on 16 vCPUs (AMD EPYC, Intel Xeon)."]}